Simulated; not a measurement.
{"defect": "F in place of O", "place": "8.9 Å from the electrode's outer plane at interface 2, in the orthorhombic Hf₀.₅Zr₀.₅O₂", "stack": "orthorhombic Hf₀.₅Zr₀.₅O₂ between W(001) electrodes with 6.0 more O per nm²", "series": ["F in place of O, in a stack of orthorhombic Hf₀.₅Zr₀.₅O₂ between W(001) electrodes with 6.0 more O per nm², by its depth", "Impurities in place of O in the middle of the oxide, in a stack of orthorhombic Hf₀.₅Zr₀.₅O₂ between W(001) electrodes with 6.0 more O per nm², by the element", "F in place of O in the middle of the oxide, for orthorhombic Hf₀.₅Zr₀.₅O₂ between electrodes, by the electrode"], "model": "The clean cell has 274 atoms and an area of 133 Å², with sides of 11.4 and 11.7 Å. It repeats the electrode and the oxide with no vacuum, so it's a shorted capacitor with two interfaces, whose outer planes of metal are 18.6 Å apart. The electrode is 6 atomic planes of bcc W(001). It's strained by +3.0% and −1.2% in the plane, to fit the oxide, which has r²SCAN's lattice. The oxide has 8 O atoms beyond its formula for each interface. Its interior is polarised across the layers, from interface 2 towards interface 1, and its planes of Hf and Zr alternate. From interface 1 to 2, its planes of 10 cations have 18, 20, 20, 20, 20, 20 and 18 O atoms before, between and after them. The learned potential PET-MAD annealed its faces from 2200 K, with springs that kept the electrode whole and the layers from mixing. r²SCAN took the lowest of 3 such stacks, tried 14 local disturbances on it (none of the last round lowered it by over 0.06 eV), and relaxed its atoms and period. It is one model, and a real interface has many structures. ", "method": "Plane-wave PAW DFT, with waves that fade out about a cutoff of 510 eV and end at 561, a shifted 2×2×1 k-mesh and 0.2 eV of Gaussian smearing, extrapolated to none. The meta-GGA r²SCAN and the screened hybrid HSE06 each relaxed all the atoms, and the meta-GGA LAK is a single point on r²SCAN's structures. Each functional's last run had a search for lower electronic states, and a free spin unless a note says otherwise. A hybrid gives the oxide the widest gap of these, and is the least suited to the metal. The learned potential PET-MAD relaxed 14 starts at this site. r²SCAN relaxed 2 of the resulting forms, and then the lowest with its ions moved as for a higher and a lower charge. HSE06 began from r²SCAN's lowest, from any near rival of another charge, and with those moves if a level lay near the Fermi level. Before r²SCAN's lowest form was chosen, another learned potential relaxed 64 distortions of the best so far, which gave no new form to try. The lattice is the clean stack's. Every formation energy includes r²SCAN's step to a 4×4×1 mesh, which is −0.00 eV. The oxide's band edges are its bulk's in the same functional, lined up by the potential at its inner atoms. The cell is neutral, so any charge on the defect comes from the electrodes, whose Fermi level sets it. Every value is for this cell's 7.5 × 10¹³ defects per cm², with no correction to a lone defect. Inside the oxide that density favours smaller charges, lowers a positive defect's levels and raises a negative one's. No value has vibrations or temperature.", "known_errors": "Against 10 measured barriers for electrons, in stacks with stoichiometric interfaces, HSE06 was 1.34 eV off on average (42% of their size), mostly too low. That failed our check, as it did no better between like cases than predicting no change. Against 8 measured barriers for electrons, in stacks with oxidised interfaces, HSE06 was 0.80 eV off on average (25% of their size), mostly too low. That failed our check, as it did no better between like cases than predicting no change. A defect's shift of the barrier had the measured sign in 9 of 9 cases in HSE06, as a median over sites, though 7 of those medians were under 0.1 eV. No formation energy or size of a shift was checked. Where this model's barriers differ from a real gate's, a defect inside the oxide can take another charge there, and its energy differs by about its charge times that. In r²SCAN, doubling the cell's area (at one k-point) lowered the formation energies of charged defects inside the oxide by 0.07 to 0.21 eV in HfO₂ (four cases, averaging 3.5% of their mean size) and by 0.4 to 0.5 eV in SiO₂ (three, 23%). It moved two in amorphous Al₂O₃ by −0.1 and +0.7 eV, the second of which had rebuilt the small cell's glass, and two at an interface by up to 0.06 eV. A harder search, from other random starts, agreed within 0.02 eV in 22 of 23 sampled cases, and lowered one O vacancy in a glass by 1.4 eV (23%). Both used only PET-MAD. Further starts from another learned potential lowered 5 of 50 cases by over 0.1 eV, by a median of 0.4 eV (19%) and up to 4.8, and the method says whether this case had those. No search annealed, so a lower form can still be missed, above all in a glass.", "conventions": "A formation energy exchanges atoms with F₂ molecules and O₂ molecules. Edges and peaks count from the Fermi level, and the near atoms' places from the defect, with z rising through the oxide from interface 1 to 2. The barrier runs from the Fermi level to the oxide's conduction edge, and HSE06's is for its own relaxed stack. The bands' shift fades towards a far electrode because the two are shorted. A peak is one in the density of Kohn–Sham states on the oxide's atoms near the defect, between −5 and +2.8 eV, and isn't a charge transition level. An orbital of both spins that lay wholly on those atoms would count as two states. The defect's charge state counts from the clean site, and is inferred from the count of electrons, the spin and the electrode's gain of Bader electrons, where those agree. Other charge states are given if they were found within 0.7 eV in r²SCAN, or 0.35 in HSE06. The electrode's gain is a tenth to four fifths of the charge, since the oxide's polarisation offsets part of it, and its outer layer can take part.", "the_site_in_the_clean_stack_in_r²SCAN": [{"atom": "O174", "bonds_angstrom": ["Hf 2.04", "Zr 2.13", "Hf 2.16"], "bader_charge": -1.36}], "formation_energy_eV": {"HSE06": -0.15, "LAK": -0.17, "r²SCAN": -0.12}, "inferred_charge_state": {"HSE06": "+1", "LAK": "+1", "r²SCAN": "+1"}, "electron_barrier_of_the_clean_interface_eV": {"HSE06": 2.02, "LAK": 1.74, "r²SCAN": 1.69}, "agreement_of_the_functionals": {"formation_energy": "the same sign in all, with a spread of 0.05 eV"}, "relaxed_structure": {"HSE06": {"bonds_angstrom": {"F275": {"Hf185": 2.15, "Zr154": 2.29, "Hf184": 2.32}}, "largest_move_of_a_host_atom_angstrom": {"within 5 Å": 0.17, "beyond": 0.07}, "near_atoms_angstrom": {"F275": [0.0, 0.0, 0.0], "Hf185": [1.11, -1.64, 0.85], "Zr154": [-1.27, 0.0, -1.9], "Hf184": [-0.14, 2.17, 0.79], "O160": [-1.72, 1.73, -0.53], "O173": [-0.66, -2.53, 0.01], "O175": [1.74, 2.07, 0.01], "O203": [0.55, 1.09, 2.43], "O163": [2.63, -0.58, -0.46], "O143": [0.48, 1.12, -2.46], "O164": [-2.69, -0.7, -0.53], "O204": [-0.14, -1.51, 2.5], "O144": [-0.13, -1.56, -2.54], "O190": [-1.88, 1.53, 2.01], "Zr155": [2.39, 1.1, -1.74], "O194": [2.59, -0.83, 2.07], "Zr214": [-1.12, 0.05, 3.38]}}, "r²SCAN": {"bonds_angstrom": {"F275": {"Hf185": 2.16, "Zr154": 2.29, "Hf184": 2.31}}, "largest_move_of_a_host_atom_angstrom": {"within 5 Å": 0.17, "beyond": 0.07}}}, "electrons": {"HSE06": {"oxide_edges_nearest_the_defect_in_the_clean_stack_eV": {"valence": -3.72, "conduction": 1.85}, "those_edges_as_the_layer_of_defects_shifts_them_eV": {"valence": -3.9, "conduction": 1.67}, "peaks_that_it_adds_in_that_gap": "none found", "bader_electrons_gained_by_the_electrode": 0.39, "bader_charges": {"F275": -0.83, "Hf185": 2.79, "Zr154": 2.74, "Hf184": 2.78}, "their_changes_from_the_clean_stack": {"Hf185": 0.01, "Zr154": 0.0, "Hf184": 0.0}, "spin_on_the_near_atoms_muB": 0.0, "shift_of_the_oxide's_bands_eV_by_distance_from_that_interface": {"4 Å": -0.15, "6 Å": -0.16, "10 Å": -0.18, "12 Å": -0.15, "15 Å": -0.09}}, "LAK": {"oxide_edges_nearest_the_defect_in_the_clean_stack_eV": {"valence": -3.06, "conduction": 1.52}, "those_edges_as_the_layer_of_defects_shifts_them_eV": {"valence": -3.23, "conduction": 1.34}, "peaks_that_it_adds_in_that_gap": "none found", "bader_electrons_gained_by_the_electrode": 0.4, "bader_charges": {"F275": -0.83, "Hf185": 2.8, "Zr154": 2.73, "Hf184": 2.78}, "their_changes_from_the_clean_stack": {"Hf185": 0.01, "Zr154": -0.01, "Hf184": 0.0}, "spin_on_the_near_atoms_muB": 0.0, "shift_of_the_oxide's_bands_eV_by_distance_from_that_interface": {"4 Å": -0.14, "6 Å": -0.16, "10 Å": -0.17, "12 Å": -0.15, "15 Å": -0.09}}, "r²SCAN": {"oxide_edges_nearest_the_defect_in_the_clean_stack_eV": {"valence": -2.97, "conduction": 1.48}, "those_edges_as_the_layer_of_defects_shifts_them_eV": {"valence": -3.14, "conduction": 1.32}, "peaks_that_it_adds_in_that_gap": "none found", "bader_electrons_gained_by_the_electrode": 0.38, "bader_charges": {"F275": -0.82, "Hf185": 2.75, "Zr154": 2.69, "Hf184": 2.73}, "their_changes_from_the_clean_stack": {"Hf185": 0.01, "Zr154": 0.0, "Hf184": 0.0}, "spin_on_the_near_atoms_muB": 0.0, "shift_of_the_oxide's_bands_eV_by_distance_from_that_interface": {"4 Å": -0.13, "6 Å": -0.15, "10 Å": -0.17, "12 Å": -0.14, "15 Å": -0.08}}}, "run_times": ["search of the defect's forms with the learned potential PET-MAD (274 atoms): 128 s on 16 vCPUs (Intel Xeon).", "relaxation with r²SCAN, 5 runs (274 atoms): 97 to 1,188 s each on 32 vCPUs (AMD EPYC, Intel Xeon).", "single point with r²SCAN, 4 runs (274 atoms): 347 to 1,570 s each on 32 vCPUs (AMD EPYC, Intel Xeon).", "relaxations with a learned potential, and not DFT (274 atoms): 6 s on one shared H100.", "single point with HSE06, 2 runs (274 atoms): 232 to 322 s each on one H200.", "relaxation with HSE06, 2 runs (274 atoms): 59 to 67 s each on one H100.", "single point with HSE06 (274 atoms): 283 s on one H100.", "single point with LAK, 2 runs (274 atoms): 2,558 to 4,591 s each on 32 vCPUs (AMD EPYC)."]}